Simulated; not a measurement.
{"material": "ScPd₃ on SiGe(001)", "family": "metallic compounds on silicon and germanium", "design": {"semiconductor": "SiGe", "face": "(001)", "contact": "ScPd3"}, "name": "ScPd₃ on SiGe(001)", "semiconductor": "SiGe", "semiconductor_face": "(001)", "contact": "ScPd3", "contact_structure": "relaxed from COD 1523568", "contact_space_group": "Pm-3m", "spin": "none, so any magnetic order is left out", "terminating_element": null, "segregated_element": null, "method": "Periodic cells of alternating semiconductor and contact, each with two interfaces and its own orientation of the contact, which takes the strain. The learned potential PET-MAD chose each cell's endings and arrangement. Our DFT code then relaxed all but the semiconductor's middle in r²SCAN (PAW, 480 eV). A barrier joins r²SCAN's Fermi level to the bulk's HSE06 band edges through the electrostatic potential in that middle, with spin–orbit coupling in the valence edge. It and the interface energy are means of the cell's two interfaces. The interface energy is against the bulk semiconductor and the strained contact, whose strain energy is the learned potential's, at the chemical potentials given, which are in the middle of any range that is left free, and against the pure element for any added atoms. That with no reservoir has each cell at the potentials that favour it least, of those that the two crystals allow. A relaxation has settled once its forces are under 0.12 eV/Å and the next step promises under 0.03 eV, or once they are under 0.35 eV/Å and two steps have gained under 0.03 eV.", "check_against_measurements": {"summary": "This method failed its comparison with measurements on such contacts. Against published barriers of 12 compound contacts on Si and Ge, half of them sputtered nitrides and most with one reading, it was 0.30 eV off (root mean square). The difference between two contacts was 0.36 eV off, which is worse than the 0.26 eV of predicting none, and had the right sign in only 7 of 18 pairs that differ by 0.2 eV or more. Three of the nitrides, including the worst miss, had an amorphous layer at the interface, which the calculation lacks, but it fails without them too. SiGe and interface energies are unchecked. So these values are this method's, and aren't known to be a real contact's.", "properties": {}}, "notes": ["every interface is clean and at 0 K; the search lets the outer 3 to 4 Å of each crystal mix, which for a reactive metal can take up most or all of the contact, as that may be only 11 Å thick", "the search is short and can miss the lowest arrangement, and the barriers have no image lowering or band bending", "the k-mesh is shifted to leave out the zone's centre, so states at a band's very edge aren't sampled; a negative barrier means that the Fermi level lies in the band, and its size is rough", "VASP supplied the band edges' small steps from the k-mesh to the true extrema, and the spin–orbit shift", "SiGe is an ordered crystal, which stands for the alloy with equal parts"], "caution": "Some of these results are doubtful; see the notes after them.", "electron_barrier_eV": 0.78, "hole_barrier_eV": 0.26, "hse06_band_gap_eV": 1.03, "interface_energy_J_per_m2": 0.04, "interface_energy_with_no_reservoir_J_per_m2": 0.5, "values_are": "means over the cells", "cells_without_a_result": 0, "barrier_standard_error_eV": 0.1, "barrier_standard_error_is": "from the 0.14 eV by which such a contact's cells usually scatter", "chemical_potentials_against_the_elements_eV": {"Si": 0.01, "Ge": 0.01, "Sc": -1.79, "Pd": -0.59}, "cells": [{"contact_face": "(100)", "contact_strains_percent": [-1.3, -1.3], "area_angstrom2": 61.5, "formula": "Ge32Pd43Sc12Si36", "electron_barrier_eV": 0.86, "hole_barrier_eV": 0.18, "interface_energy_J_per_m2": -0.06, "rough_electron_barriers_at_the_semiconductors_upper_and_lower_faces_from_the_field_in_its_middle_eV": [0.78, 0.94], "k_mesh": [4, 4, 1], "largest_force_eV_per_angstrom": 0.057, "relaxation_settled": true, "thickest_mixed_layer_angstrom": 2.0, "contact_atoms": 55, "contact_atoms_over_3.6_angstrom_from_the_semiconductors": 28, "structure_from_the_learned_potential": {"lattice_angstrom": [[7.841, 0.0, 0.0], [0.0, 7.841, 0.0], [-0.003, 3.898, 37.146]], "species": ["Sc", "Sc", "Sc", "Sc", "Pd", "Pd", "Pd", "Pd", "Si", "Pd", "Si", "Pd", "Pd", "Pd", "Pd", "Si", "Si", "Pd", "Pd", "Ge", "Ge", "Ge", "Ge", "Si", "Si", "Si", "Si", "Ge", "Ge", "Ge", "Ge", "Si", "Si", "Si", "Si", "Ge", "Ge", "Ge", "Ge", "Si", "Si", "Si", "Si", "Ge", "Ge", "Ge", "Ge", "Si", "Si", "Si", "Si", "Ge", "Ge", "Ge", "Ge", "Si", "Si", "Si", "Si", "Ge", "Ge", "Ge", "Ge", "Si", "Si", "Si", "Si", "Ge", "Ge", "Ge", "Ge", "Si", "Si", "Si", "Si", "Ge", "Ge", "Ge", "Ge", "Si", "Si", "Si", "Si", "Pd", "Pd", "Pd", "Pd", "Pd", "Pd", "Pd", "Pd", "Pd", "Pd", "Pd", "Pd", "Sc", "Sc", "Sc", "Sc", "Pd", "Pd", "Pd", "Pd", "Pd", "Pd", "Pd", "Pd", "Sc", "Sc", "Sc", "Sc", "Pd", "Pd", "Pd", "Pd", "Pd", "Pd", "Pd", "Pd", "Pd", "Pd", "Pd", "Pd"], "cartesian_positions_angstrom": [[1.962, 1.898, -15.289], [1.963, 5.979, -15.28], [5.883, 5.906, -15.095], [5.884, 1.982, -15.094], [0.026, 3.939, -15.177], [3.895, 3.94, -15.18], [3.973, 0.02, -15.117], [7.79, 0.02, -15.118], [1.967, 3.927, -13.384], [1.964, 0.036, -13.134], [5.895, 3.951, -12.998], [0.206, 5.462, -12.882], [0.182, 2.42, -12.882], [3.726, 5.464, -12.886], [3.755, 2.422, -12.885], [4.369, 0.017, -12.756], [7.402, 0.014, -12.756], [5.884, 6.377, -11.506], [5.886, 1.451, -11.489], [0.053, 5.198, -10.348], [3.872, 5.198, -10.352], [0.054, 2.655, -10.349], [3.872, 2.656, -10.351], [5.881, 5.838, -9.053], [1.964, 2.043, -9.046], [1.963, 5.81, -9.045], [5.881, 2.009, -9.051], [1.961, 0.006, -7.73], [5.88, 7.844, -7.697], [5.883, 3.923, -7.594], [1.964, 3.926, -7.551], [3.929, 3.922, -6.212], [3.919, 0.001, -6.284], [-0.004, 3.922, -6.213], [0.0, 0.001, -6.285], [3.921, 5.881, -4.852], [3.921, 1.96, -4.852], [0.0, 5.881, -4.852], [0.0, 1.96, -4.852], [5.881, 1.96, -3.465], [5.881, 5.881, -3.465], [1.96, 1.96, -3.465], [1.96, 5.881, -3.465], [5.881, 3.921, -2.079], [5.881, 0.0, -2.079], [1.96, 3.921, -2.079], [1.96, 0.0, -2.079], [0.0, 0.0, -0.693], [0.0, 3.921, -0.693], [3.921, 0.0, -0.693], [3.921, 3.921, -0.693], [0.0, 1.96, 0.693], [0.0, 5.881, 0.693], [3.921, 1.96, 0.693], [3.921, 5.881, 0.693], [1.96, 5.881, 2.079], [1.96, 1.96, 2.079], [5.881, 5.881, 2.079], [5.881, 1.96, 2.079], [1.96, 0.0, 3.465], [1.96, 3.921, 3.465], [5.881, 0.0, 3.465], [5.881, 3.921, 3.465], [3.921, 3.921, 4.852], [3.921, 0.0, 4.852], [7.841, 3.921, 4.852], [7.841, 0.0, 4.852], [3.92, 5.88, 6.244], [3.92, 1.959, 6.244], [7.841, 5.88, 6.244], [7.841, 1.959, 6.244], [5.88, 5.877, 7.64], [1.959, 1.956, 7.64], [5.88, 1.956, 7.64], [1.959, 5.877, 7.64], [5.882, 3.914, 9.015], [1.961, 3.915, 9.015], [5.882, 7.835, 9.015], [1.961, 7.835, 9.015], [3.918, 3.917, 10.456], [3.918, 7.838, 10.456], [7.839, 7.838, 10.456], [7.838, 3.917, 10.456], [5.878, 3.915, 11.839], [1.957, 7.835, 11.838], [1.957, 3.915, 11.838], [5.878, 7.835, 11.838], [7.838, 5.876, 11.837], [3.917, 1.956, 11.837], [3.918, 5.876, 11.837], [7.838, 1.956, 11.837], [7.838, 3.918, 13.911], [3.915, 7.839, 13.91], [3.914, 3.918, 13.911], [7.838, 7.839, 13.91], [1.957, 1.958, 13.941], [5.878, 5.878, 13.94], [1.957, 5.876, 13.941], [5.878, 1.955, 13.94], [1.958, 3.918, 15.938], [1.958, 7.838, 15.934], [5.879, 3.918, 15.929], [5.879, 7.839, 15.932], [3.918, 1.957, 15.938], [3.918, 5.879, 15.938], [7.838, 1.957, 15.938], [7.838, 5.879, 15.938], [1.959, 1.945, 17.934], [1.959, 5.886, 17.934], [5.88, 1.96, 17.945], [5.88, 5.873, 17.943], [3.929, 3.918, 17.96], [3.93, 7.839, 17.964], [7.827, 3.918, 17.96], [7.826, 7.84, 17.964], [1.96, 3.917, 19.945], [1.959, 7.839, 19.954], [5.88, 3.918, 20.021], [5.881, 7.839, 20.012], [3.937, 1.962, 19.989], [3.938, 5.874, 19.986], [7.822, 1.962, 19.99], [7.821, 5.874, 19.986]]}, "structure_relaxed_in_r2scan": {"lattice_angstrom": [[7.841, 0.0, 0.0], [0.0, 7.841, 0.0], [-0.004, 3.899, 37.1]], "species": ["Sc", "Sc", "Sc", "Sc", "Pd", "Pd", "Pd", "Pd", "Si", "Pd", "Si", "Pd", "Pd", "Pd", "Pd", "Si", "Si", "Pd", "Pd", "Ge", "Ge", "Ge", "Ge", "Si", "Si", "Si", "Si", "Ge", "Ge", "Ge", "Ge", "Si", "Si", "Si", "Si", "Ge", "Ge", "Ge", "Ge", "Si", "Si", "Si", "Si", "Ge", "Ge", "Ge", "Ge", "Si", "Si", "Si", "Si", "Ge", "Ge", "Ge", "Ge", "Si", "Si", "Si", "Si", "Ge", "Ge", "Ge", "Ge", "Si", "Si", "Si", "Si", "Ge", "Ge", "Ge", "Ge", "Si", "Si", "Si", "Si", "Ge", "Ge", "Ge", "Ge", "Si", "Si", "Si", "Si", "Pd", "Pd", "Pd", "Pd", "Pd", "Pd", "Pd", "Pd", "Pd", "Pd", "Pd", "Pd", "Sc", "Sc", "Sc", "Sc", "Pd", "Pd", "Pd", "Pd", "Pd", "Pd", "Pd", "Pd", "Sc", "Sc", "Sc", "Sc", "Pd", "Pd", "Pd", "Pd", "Pd", "Pd", "Pd", "Pd", "Pd", "Pd", "Pd", "Pd"], "cartesian_positions_angstrom": [[1.962, 1.879, -15.339], [1.962, 5.997, -15.333], [5.882, 5.847, -15.159], [5.882, 2.034, -15.162], [0.06, 3.94, -15.201], [3.863, 3.939, -15.202], [3.991, 0.019, -15.049], [7.775, 0.019, -15.049], [1.964, 3.928, -13.499], [1.963, 0.029, -13.106], [5.886, 3.945, -12.892], [0.216, 5.449, -12.898], [0.19, 2.427, -12.903], [3.712, 5.45, -12.9], [3.738, 2.427, -12.905], [4.349, 0.011, -12.702], [7.418, 0.01, -12.702], [5.884, 6.377, -11.55], [5.884, 1.456, -11.532], [0.026, 5.19, -10.331], [3.897, 5.19, -10.334], [0.026, 2.664, -10.334], [3.898, 2.664, -10.336], [5.882, 5.835, -9.027], [1.962, 2.025, -9.066], [1.962, 5.827, -9.062], [5.882, 2.014, -9.025], [1.961, 0.005, -7.726], [5.881, 7.844, -7.69], [5.882, 3.924, -7.575], [1.962, 3.924, -7.576], [3.92, 3.921, -6.21], [3.92, 0.001, -6.281], [0.002, 3.921, -6.21], [0.001, 0.001, -6.281], [3.921, 5.881, -4.852], [3.921, 1.96, -4.852], [0.0, 5.881, -4.852], [0.0, 1.96, -4.852], [5.881, 1.96, -3.465], [5.881, 5.881, -3.465], [1.96, 1.96, -3.465], [1.96, 5.881, -3.465], [5.881, 3.921, -2.079], [5.881, 0.0, -2.079], [1.96, 3.921, -2.079], [1.96, 0.0, -2.079], [0.0, 0.0, -0.693], [0.0, 3.921, -0.693], [3.921, 0.0, -0.693], [3.921, 3.921, -0.693], [0.0, 1.96, 0.693], [0.0, 5.881, 0.693], [3.921, 1.96, 0.693], [3.921, 5.881, 0.693], [1.96, 5.881, 2.079], [1.96, 1.96, 2.079], [5.881, 5.881, 2.079], [5.881, 1.96, 2.079], [1.96, 0.0, 3.465], [1.96, 3.921, 3.465], [5.881, 0.0, 3.465], [5.881, 3.921, 3.465], [3.921, 3.921, 4.852], [3.921, 0.0, 4.852], [7.841, 3.921, 4.852], [7.841, 0.0, 4.852], [3.92, 5.88, 6.256], [3.92, 1.96, 6.256], [7.84, 5.88, 6.256], [7.84, 1.96, 6.256], [5.88, 5.879, 7.652], [1.959, 1.958, 7.65], [5.88, 1.96, 7.652], [1.959, 5.881, 7.65], [5.879, 3.919, 9.043], [1.958, 3.92, 9.037], [5.879, 7.84, 9.038], [1.958, 7.84, 9.04], [3.914, 3.919, 10.474], [3.92, 7.84, 10.473], [7.838, 7.84, 10.473], [7.844, 3.919, 10.474], [5.878, 3.919, 11.826], [1.958, 7.839, 11.829], [1.958, 3.918, 11.836], [5.878, 7.839, 11.834], [7.839, 5.879, 11.844], [3.918, 1.958, 11.844], [3.918, 5.879, 11.844], [7.839, 1.958, 11.844], [7.838, 3.919, 13.899], [3.918, 7.839, 13.899], [3.918, 3.919, 13.899], [7.838, 7.839, 13.899], [1.957, 1.959, 13.916], [5.878, 5.88, 13.915], [1.957, 5.879, 13.916], [5.878, 1.958, 13.916], [1.957, 3.918, 15.914], [1.957, 7.839, 15.909], [5.878, 3.918, 15.904], [5.878, 7.839, 15.91], [3.918, 1.958, 15.919], [3.918, 5.878, 15.919], [7.837, 1.958, 15.919], [7.837, 5.878, 15.919], [1.957, 1.943, 17.879], [1.957, 5.893, 17.878], [5.878, 1.962, 17.892], [5.878, 5.875, 17.891], [3.935, 3.918, 17.941], [3.931, 7.839, 17.943], [7.822, 3.918, 17.941], [7.824, 7.839, 17.943], [1.957, 3.917, 19.916], [1.957, 7.838, 19.912], [5.878, 3.917, 20.034], [5.878, 7.84, 19.985], [3.94, 1.972, 19.959], [3.941, 5.864, 19.957], [7.815, 1.971, 19.959], [7.814, 5.864, 19.957]]}}, {"contact_face": "(100)", "contact_strains_percent": [-1.3, -1.3], "area_angstrom2": 76.9, "formula": "Ge40Pd54Sc16Si45", "electron_barrier_eV": 0.7, "hole_barrier_eV": 0.34, "interface_energy_J_per_m2": 0.14, "rough_electron_barriers_at_the_semiconductors_upper_and_lower_faces_from_the_field_in_its_middle_eV": [0.81, 0.58], "depth_of_the_deepest_atom_whose_bonding_differs_from_the_bulks_angstrom": 4.2, "k_mesh": [4, 4, 1], "largest_force_eV_per_angstrom": 0.043, "relaxation_settled": true, "thickest_mixed_layer_angstrom": 2.6, "contact_atoms": 70, "contact_atoms_over_3.6_angstrom_from_the_semiconductors": 30, "structure_from_the_learned_potential": {"lattice_angstrom": [[3.921, 7.841, 0.0], [-7.841, 3.921, 0.0], [1.677, -3.38, 36.986]], "species": ["Sc", "Sc", "Sc", "Pd", "Sc", "Sc", "Pd", "Pd", "Pd", "Pd", "Si", "Pd", "Si", "Si", "Pd", "Pd", "Si", "Si", "Pd", "Pd", "Pd", "Pd", "Pd", "Ge", "Pd", "Sc", "Ge", "Ge", "Ge", "Ge", "Si", "Si", "Si", "Si", "Si", "Ge", "Ge", "Ge", "Ge", "Ge", "Si", "Si", "Si", "Si", "Si", "Ge", "Ge", "Ge", "Ge", "Ge", "Si", "Si", "Si", "Si", "Si", "Ge", "Ge", "Ge", "Ge", "Ge", "Si", "Si", "Si", "Si", "Si", "Ge", "Ge", "Ge", "Ge", "Ge", "Si", "Si", "Si", "Si", "Si", "Ge", "Ge", "Ge", "Ge", "Ge", "Si", "Si", "Si", "Si", "Si", "Ge", "Ge", "Ge", "Ge", "Ge", "Si", "Si", "Si", "Si", "Si", "Ge", "Ge", "Ge", "Ge", "Pd", "Ge", "Pd", "Pd", "Pd", "Pd", "Pd", "Si", "Pd", "Pd", "Si", "Pd", "Si", "Si", "Pd", "Si", "Pd", "Pd", "Pd", "Pd", "Sc", "Sc", "Pd", "Sc", "Sc", "Sc", "Pd", "Pd", "Pd", "Pd", "Pd", "Pd", "Pd", "Pd", "Pd", "Pd", "Sc", "Sc", "Sc", "Sc", "Sc", "Pd", "Pd", "Pd", "Pd", "Pd", "Pd", "Pd", "Pd", "Pd", "Pd", "Pd", "Pd", "Pd", "Pd", "Pd"], "cartesian_positions_angstrom": [[-1.737, 4.919, -15.32], [0.55, 1.704, -15.292], [-1.142, 10.287, -15.214], [0.951, 4.471, -15.272], [1.333, 7.21, -15.088], [-4.202, 7.856, -15.044], [-2.229, 2.12, -15.136], [-4.499, 5.046, -15.127], [-3.749, 10.78, -15.086], [-1.464, 7.602, -15.067], [-3.14, 3.538, -13.369], [-0.601, 3.432, -13.159], [1.664, 4.86, -13.102], [-6.699, 3.877, -13.028], [-5.927, 6.144, -12.943], [-0.02, 9.088, -12.884], [-1.517, 1.29, -12.88], [-2.159, 8.05, -12.806], [-0.269, 6.257, -12.807], [-3.104, 5.871, -12.86], [2.902, 6.874, -12.524], [-4.28, 8.14, -11.744], [-4.723, 3.768, -11.611], [0.942, 3.692, -10.944], [0.056, 1.215, -10.855], [-1.87, 3.927, -10.777], [-3.924, 5.982, -10.425], [-0.013, 9.37, -10.379], [0.027, 6.494, -10.363], [-3.959, 10.168, -10.3], [-1.749, 1.715, -9.197], [-5.993, 5.804, -9.191], [-1.953, 9.841, -9.043], [1.933, 5.935, -8.952], [-1.941, 5.972, -8.97], [-1.904, 3.833, -7.725], [-5.922, 7.783, -7.699], [-5.845, 3.942, -7.64], [-2.026, 7.909, -7.578], [1.976, 7.842, -7.534], [-0.025, 7.86, -6.228], [-3.873, 3.917, -6.284], [-3.997, 7.834, -6.242], [0.044, 0.004, -6.225], [0.006, 3.908, -6.266], [-3.921, 1.96, -4.852], [-3.921, 5.881, -4.852], [-3.921, 9.802, -4.852], [0.0, 1.96, -4.852], [0.0, 5.881, -4.852], [1.96, 5.881, -3.465], [-1.96, 1.96, -3.465], [-1.96, 5.881, -3.465], [-1.96, 9.802, -3.465], [-5.881, 5.881, -3.465], [1.96, 7.841, -2.079], [-1.96, 3.921, -2.079], [-1.96, 7.841, -2.079], [-5.881, 3.921, -2.079], [1.96, 3.921, -2.079], [-3.921, 7.841, -0.693], [0.0, 0.0, -0.693], [0.0, 3.921, -0.693], [0.0, 7.841, -0.693], [-3.921, 3.921, -0.693], [-3.921, 9.802, 0.693], [0.0, 1.96, 0.693], [0.0, 5.881, 0.693], [-3.921, 1.96, 0.693], [-3.921, 5.881, 0.693], [-1.96, 5.881, 2.079], [-1.96, 9.802, 2.079], [-5.881, 5.881, 2.079], [1.96, 5.881, 2.079], [-1.96, 1.96, 2.079], [-1.96, 7.841, 3.465], [-5.881, 3.921, 3.465], [1.96, 3.921, 3.465], [1.96, 7.841, 3.465], [-1.96, 3.921, 3.465], [0.0, 3.921, 4.852], [0.0, 7.841, 4.852], [-3.921, 3.921, 4.852], [-3.921, 7.841, 4.852], [0.0, 0.0, 4.852], [0.006, 5.888, 6.246], [-3.872, 1.947, 6.207], [-4.017, 5.905, 6.239], [-3.945, 9.802, 6.276], [0.084, 1.945, 6.248], [-2.026, 5.901, 7.533], [-1.895, 1.937, 7.564], [-1.902, 9.822, 7.603], [-5.888, 5.917, 7.799], [1.92, 5.861, 7.771], [-2.066, 3.918, 8.824], [-2.0, 7.828, 8.93], [2.058, 7.921, 9.04], [-5.484, 3.887, 9.091], [-3.792, 10.272, 9.328], [1.532, 3.962, 9.267], [0.057, 7.169, 10.263], [-4.084, 7.662, 10.46], [-0.679, 4.534, 10.699], [-3.498, 3.607, 10.765], [-1.808, 8.824, 11.383], [0.514, 9.176, 11.44], [-6.258, 3.832, 11.483], [2.645, 8.085, 11.52], [-2.021, 6.399, 11.527], [-6.601, 6.582, 11.61], [-4.424, 5.623, 11.65], [-3.879, 9.865, 11.676], [1.731, 5.385, 11.707], [-1.289, 2.648, 11.86], [0.106, 4.117, 13.694], [-2.733, 1.822, 13.728], [-5.189, 5.034, 13.822], [-2.153, 7.321, 13.78], [0.535, 6.922, 13.617], [-4.905, 7.762, 13.734], [-4.45, 10.486, 13.844], [-2.499, 4.604, 13.748], [-1.62, 10.096, 13.809], [-0.002, 1.372, 13.942], [1.775, 5.364, 15.708], [-0.511, 8.507, 15.717], [-6.771, 3.784, 15.823], [-1.3, 3.018, 15.812], [-3.662, 6.165, 15.797], [-0.928, 5.762, 15.739], [-3.278, 8.897, 15.762], [2.199, 8.1, 15.803], [-4.022, 3.404, 15.748], [-6.401, 6.575, 15.812], [0.646, 6.928, 17.798], [-1.694, 10.054, 17.788], [-0.146, 1.452, 17.799], [-2.483, 4.6, 17.79], [-4.83, 7.728, 17.792], [0.251, 4.233, 17.81], [-2.084, 7.332, 17.791], [-4.473, 10.434, 17.792], [-2.895, 1.856, 17.8], [-5.205, 4.968, 17.816], [1.812, 5.372, 19.869], [-0.533, 8.499, 19.799], [-6.804, 3.794, 19.782], [-1.316, 3.038, 19.844], [-3.635, 6.175, 19.857], [-0.949, 5.753, 19.873], [-3.297, 8.893, 19.836], [2.218, 8.105, 19.784], [-4.017, 3.398, 19.852], [-6.391, 6.59, 19.799]]}, "structure_relaxed_in_r2scan": {"lattice_angstrom": [[3.921, 7.841, 0.0], [-7.841, 3.921, 0.0], [1.598, -3.364, 36.977]], "species": ["Sc", "Sc", "Sc", "Pd", "Sc", "Sc", "Pd", "Pd", "Pd", "Pd", "Si", "Pd", "Si", "Si", "Pd", "Pd", "Si", "Si", "Pd", "Pd", "Pd", "Pd", "Pd", "Ge", "Pd", "Sc", "Ge", "Ge", "Ge", "Ge", "Si", "Si", "Si", "Si", "Si", "Ge", "Ge", "Ge", "Ge", "Ge", "Si", "Si", "Si", "Si", "Si", "Ge", "Ge", "Ge", "Ge", "Ge", "Si", "Si", "Si", "Si", "Si", "Ge", "Ge", "Ge", "Ge", "Ge", "Si", "Si", "Si", "Si", "Si", "Ge", "Ge", "Ge", "Ge", "Ge", "Si", "Si", "Si", "Si", "Si", "Ge", "Ge", "Ge", "Ge", "Ge", "Si", "Si", "Si", "Si", "Si", "Ge", "Ge", "Ge", "Ge", "Ge", "Si", "Si", "Si", "Si", "Si", "Ge", "Ge", "Ge", "Ge", "Pd", "Ge", "Pd", "Pd", "Pd", "Pd", "Pd", "Si", "Pd", "Pd", "Si", "Pd", "Si", "Si", "Pd", "Si", "Pd", "Pd", "Pd", "Pd", "Sc", "Sc", "Pd", "Sc", "Sc", "Sc", "Pd", "Pd", "Pd", "Pd", "Pd", "Pd", "Pd", "Pd", "Pd", "Pd", "Sc", "Sc", "Sc", "Sc", "Sc", "Pd", "Pd", "Pd", "Pd", "Pd", "Pd", "Pd", "Pd", "Pd", "Pd", "Pd", "Pd", "Pd", "Pd", "Pd"], "cartesian_positions_angstrom": [[-1.687, 4.92, -15.364], [0.587, 1.685, -15.316], [-1.1, 10.29, -15.274], [0.991, 4.431, -15.262], [1.388, 7.2, -15.143], [-4.132, 7.877, -15.129], [-2.19, 2.12, -15.125], [-4.448, 5.075, -15.135], [-3.723, 10.747, -15.098], [-1.392, 7.593, -15.021], [-3.142, 3.586, -13.453], [-0.584, 3.442, -13.151], [1.738, 4.879, -13.147], [-6.663, 3.818, -13.083], [-5.914, 6.106, -12.99], [0.001, 9.15, -12.834], [-1.513, 1.262, -12.896], [-2.086, 8.064, -12.768], [-0.159, 6.292, -12.78], [-3.002, 5.907, -12.876], [2.979, 6.864, -12.514], [-4.249, 8.113, -11.778], [-4.681, 3.933, -11.687], [0.984, 3.667, -11.012], [-0.03, 1.39, -10.84], [-1.91, 3.929, -10.805], [-3.895, 5.992, -10.394], [-0.079, 9.729, -10.418], [0.081, 5.958, -10.332], [-3.983, 10.143, -10.3], [-1.822, 1.751, -9.196], [-5.956, 5.822, -9.167], [-2.0, 9.825, -9.021], [1.973, 5.918, -8.87], [-1.939, 5.9, -8.92], [-1.934, 3.798, -7.69], [-5.907, 7.767, -7.655], [-5.878, 3.938, -7.632], [-2.007, 7.889, -7.588], [1.936, 7.862, -7.537], [-0.039, 7.86, -6.21], [-3.906, 3.914, -6.269], [-3.971, 7.823, -6.232], [0.015, 0.011, -6.224], [-0.0, 3.908, -6.252], [-3.921, 1.96, -4.852], [-3.921, 5.881, -4.852], [-3.921, 9.802, -4.852], [0.0, 1.96, -4.852], [0.0, 5.881, -4.852], [1.96, 5.881, -3.465], [-1.96, 1.96, -3.465], [-1.96, 5.881, -3.465], [-1.96, 9.802, -3.465], [-5.881, 5.881, -3.465], [1.96, 7.841, -2.079], [-1.96, 3.921, -2.079], [-1.96, 7.841, -2.079], [-5.881, 3.921, -2.079], [1.96, 3.921, -2.079], [-3.921, 7.841, -0.693], [0.0, 0.0, -0.693], [0.0, 3.921, -0.693], [0.0, 7.841, -0.693], [-3.921, 3.921, -0.693], [-3.921, 9.802, 0.693], [0.0, 1.96, 0.693], [0.0, 5.881, 0.693], [-3.921, 1.96, 0.693], [-3.921, 5.881, 0.693], [-1.96, 5.881, 2.079], [-1.96, 9.802, 2.079], [-5.881, 5.881, 2.079], [1.96, 5.881, 2.079], [-1.96, 1.96, 2.079], [-1.96, 7.841, 3.465], [-5.881, 3.921, 3.465], [1.96, 3.921, 3.465], [1.96, 7.841, 3.465], [-1.96, 3.921, 3.465], [0.0, 3.921, 4.852], [0.0, 7.841, 4.852], [-3.921, 3.921, 4.852], [-3.921, 7.841, 4.852], [0.0, 0.0, 4.852], [0.03, 5.891, 6.249], [-3.859, 1.947, 6.205], [-4.005, 5.908, 6.242], [-3.92, 9.792, 6.263], [0.075, 1.94, 6.238], [-2.007, 5.929, 7.536], [-1.886, 1.887, 7.579], [-1.866, 9.814, 7.602], [-5.899, 5.935, 7.784], [1.956, 5.85, 7.771], [-2.007, 3.912, 8.76], [-1.98, 7.846, 8.969], [2.115, 7.876, 9.084], [-5.461, 3.91, 9.058], [-3.702, 10.274, 9.309], [1.46, 3.959, 9.252], [0.057, 7.315, 10.334], [-4.134, 7.654, 10.442], [-0.681, 4.587, 10.685], [-3.474, 3.779, 10.708], [-1.9, 8.869, 11.416], [0.412, 9.362, 11.445], [-6.275, 3.858, 11.484], [2.535, 8.176, 11.588], [-2.038, 6.427, 11.502], [-6.62, 6.616, 11.607], [-4.472, 5.657, 11.713], [-3.98, 9.937, 11.617], [1.661, 5.418, 11.781], [-1.312, 2.744, 11.894], [0.077, 4.129, 13.705], [-2.78, 1.848, 13.73], [-5.253, 5.025, 13.829], [-2.215, 7.332, 13.732], [0.52, 6.948, 13.694], [-4.969, 7.789, 13.777], [-4.496, 10.505, 13.816], [-2.537, 4.637, 13.81], [-1.693, 10.11, 13.825], [-0.064, 1.403, 13.963], [1.739, 5.383, 15.711], [-0.566, 8.516, 15.708], [-6.817, 3.791, 15.813], [-1.351, 3.032, 15.818], [-3.707, 6.177, 15.781], [-0.975, 5.779, 15.742], [-3.319, 8.909, 15.741], [2.156, 8.117, 15.797], [-4.067, 3.409, 15.745], [-6.438, 6.586, 15.819], [0.601, 6.939, 17.787], [-1.741, 10.064, 17.78], [-0.188, 1.462, 17.794], [-2.524, 4.608, 17.792], [-4.865, 7.748, 17.781], [0.22, 4.236, 17.801], [-2.134, 7.339, 17.782], [-4.509, 10.453, 17.781], [-2.933, 1.851, 17.796], [-5.249, 4.977, 17.804], [1.778, 5.376, 19.862], [-0.578, 8.502, 19.782], [-6.844, 3.8, 19.772], [-1.346, 3.048, 19.827], [-3.676, 6.174, 19.854], [-0.979, 5.754, 19.851], [-3.338, 8.906, 19.814], [2.176, 8.111, 19.782], [-4.059, 3.397, 19.831], [-6.42, 6.597, 19.785]]}}], "notes_on_the_results": {"notes": ["at hole barriers under 0.13 eV the Fermi level is inside r²SCAN's own valence band, whose holes may hold the barrier up", "in all of its cells the two crystals have mixed, so the interface isn't abrupt: the barrier there is that of the mixed layer found, and not of the contact's own crystal and face, and the interface energy includes the heat of that reaction, as far as this thin cell and short search let it go", "the search could add or remove atoms at the chemical potentials given, as if from a reservoir, and the interface energy includes what that gained; had the two crystals been their only source, with pure elements left over, the same cells would give 0.50 J/m², or less if those elements reacted in turn"]}, "run_times": ["structure search with the learned potential PET-MAD, 3 runs (123 to 155 atoms): 766 to 884 s each on 16 vCPUs (AMD EPYC).", "r²SCAN relaxation in our DFT code, 2 runs (123 to 155 atoms): 101 to 304 s each on 16 vCPUs (AMD EPYC).", "r²SCAN single point in our DFT code (123 atoms): 582 s on 16 vCPUs (AMD EPYC).", "r²SCAN single point in our DFT code (155 atoms): 320 s on 16 vCPUs (AMD EPYC)."]}